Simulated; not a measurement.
{"formula": "MnTa2O6", "space_group": "Pbcn", "property": "altermagnetism and spin splitting", "method": {"name": "r²SCAN+U (U = 1.7 eV on Mn)", "program": "dft", "known_error": "Its classing of a given order agreed with a second analysis for all 137 antiferromagnets in our tests, so it is as sure as the calculated order and structure."}, "notes": ["In the calculated order, spins are opposed in all of the Mn–Mn pairs at 4.48 Å and in none at 4.74 Å. The real crystal's pattern can be another.", "The values leave out spin–orbit coupling.", "The remaining notes are on the crystal's structure and ground state.", "A crystal with this formula and space group has been made, but this one began from another, predicted structure, and needn't have the same arrangement of atoms.", "In our tests on oxides of divalent Mn or Ni, the gap in r²SCAN with a U was mostly too narrow, by up to 1.8 eV.", "r²SCAN+U can choose the wrong magnetic order, or give one to a crystal that really has none."], "values": {"is_altermagnet": false, "largest_spin_moment_within_a_sphere_μB": 4.13, "best_other_order_less_best_altermagnet_meV_per_magnetic_atom": -4.7}, "structure": {"cell": {"a": 4.737, "b": 17.238, "c": 5.145}, "sites": [["Mn", "4c", 0, 0.1064, 0.25], ["Ta", "4c", 0, 0.4456, 0.25], ["Ta", "4c", 0, 0.7808, 0.25], ["O", "8d", 0.217, 0.4658, 0.5678], ["O", "8d", 0.2331, 0.1292, 0.6104], ["O", "8d", 0.2376, 0.2123, 0.0725]], "relaxed_in": "r²SCAN+U (U = 1.7 eV on Mn)", "starting_structure": "a calculated one from the Materials Project"}, "ground_state": {"method": "r²SCAN+U", "program": "dft", "energy_above_hull_meV_per_atom": 8, "magnetic_order": "antiferromagnetic"}, "notes_on_the_results": {"notes": ["It isn't an altermagnet, since an inversion takes one spin's atoms to the other's, which makes the two spins' bands the same at every k-point. Of the orders that were searched, the best altermagnet lies 4.7 meV per Mn higher. That compares the best order of each sort on the structure and k-points of the search's rougher runs, and so leaves out what each gains by relaxing.", "The remaining notes are on the crystal's structure and ground state.", "The crystal lies 8 meV per atom above another structure of this formula, a measured one (COD 8103683) in space group Pbcn too but with its atoms arranged differently."]}}